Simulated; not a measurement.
{"formula": "KPb2InBr6", "space_group": "R3", "property": "refractive index and optical absorption", "method": {"name": "r²SCAN with spin–orbit coupling, by independent particles, with the shift that would give HSE06's gap without the coupling, and without excitons, local fields or phonons", "program": "dft", "known_error": "In our tests it missed 15 measured gaps of compounds of Tl, Pb or Bi by 0.4 eV on average, mostly too low, and eight refractive indices were 4% too high."}, "notes": ["Each transition is smeared by 0.1 eV, which limits how well an onset is placed.", "If this is a halide perovskite, its gap with the coupling is far too narrow: in our tests by 0.5 eV with germanium, and in static cubic cells by 1.1 to 2.1 with tin and 1.5 with lead.", "The remaining notes are on the crystal's structure and ground state.", "Without spin–orbit coupling, the gap in r²SCAN+rVV10 of a halide of Tl or Pb is typically about 10% too narrow.", "With spin–orbit coupling a gap in r²SCAN+rVV10 is usually too narrow, so it needn't be nearer the real one than the gap without."], "structure": {"cell": {"a": 8.115, "c": 19.519}, "sites": [["K", "3a", 0, 0, 0], ["Pb", "3a", 0, 0, 0.2189], ["Pb", "3a", 0, 0, 0.7176], ["In", "3a", 0, 0, 0.499], ["Br", "9b", 0.066, 0.3657, 0.2865], ["Br", "9b", 0.0735, 0.7169, 0.7909]], "relaxed_in": "r²SCAN+rVV10", "starting_structure": "a calculated one from the Alexandria database"}, "values": {"refractive_index_at_long_wavelengths": 2.15, "electronic_permittivity": 4.62, "refractive_index_at_589_nm": 2.36, "refractive_index_at_589_nm_by_polarisation": {"across c": 2.39, "along c": 2.31}, "birefringence_at_long_wavelengths": 0.053, "birefringence_at_589_nm": 0.081, "abbe_number": null, "onset_of_direct_absorption_at_1_per_μm_eV": 2.29, "onset_above_band_gap_eV": 0.09, "onset_of_direct_absorption_at_10_per_μm_eV": 3.07, "direct_absorption_at_589_nm_per_μm": 0, "efficiency_of_an_ideal_solar_cell_0.5_μm_thick_by_direct_absorption_percent": 15.4}, "ground_state": {"method": "r²SCAN+rVV10", "program": "dft", "energy_above_hull_meV_per_atom": 60, "magnetic_order": "none"}, "notes_on_the_results": {"notes": ["Every transition is moved up by 0.34 eV, which without the coupling would make the least direct gap 3.39 eV, as in HSE06. The coupling narrows r²SCAN's least direct gap by 1.14 eV, to 1.92 eV, which the shift makes 2.25 eV. It narrows r²SCAN's band gap by 1.07 eV, and the same change turns the 3.27 eV in HSE06 into 2.20 eV.", "Some polarisation reaches 1 per μm at 2.27 eV, and at 2.38 eV all of them do, a spread of 0.11 eV. By axis, it is first reached at 2.27 eV across c and 2.38 eV along c.", "Up to 9 eV, the mean ε₂, smoothed by 0.1 eV, has peaks of 3.4 at 3.7 eV, 5.6 at 4.5 eV and 5.7 at 5.5 eV.", "The mean index rises by 0.1989 from 656 to 486 nm, for an Abbe number of 6.8, which doesn't count, since the crystal absorbs at or near those wavelengths.", "Sunlight (AM1.5G) offers 10.7 mA/cm² above the band gap of 2.20 eV, of which a film 500 nm thick on a mirror, with no reflection at its front, absorbs 8.8 by direct transitions. With only the radiative loss of a perfect absorber with that gap, a film's efficiency would be 15.4%.", "Without the coupling, by the same functional and shift, absorption would reach 1 per μm at 3.39 eV, which is 0.12 eV above its band gap of 3.27 eV; the index at 589 nm would be 2.21; the Abbe number would be 11.5; a film's efficiency would be 1.6%."]}, "run_times": {"this_property": ["r²SCAN single point, 2 runs (10 atoms): 10 s (3×3×3 k-mesh) and 23 s (5×5×5 k-mesh) on 4 vCPUs (Intel Xeon).", "r²SCAN single point with band energies, 5 runs (10 atoms, 3×3×3 k-mesh): from 17 s (bands at 22 k-points) to 29 s (bands at 29 k-points) on 4 vCPUs (Intel Xeon), summing to 1.8 min.", "HSE06 single point with band energies (10 atoms, 3×3×3 k-mesh, bands at 6 k-points): 43 s on 16 vCPUs (Intel Xeon).", "r²SCAN+SOC single point with band energies (10 atoms, 3×3×3 k-mesh, with a search for the band edges over many further k-points): 10 s on 16 vCPUs (Intel Xeon).", "r²SCAN+SOC single point with independent-particle optics (10 atoms, 50 k-points, 1,350-point k-mesh for the optics, 218 bands): 10 min on 16 vCPUs (Intel Xeon).", "r²SCAN single point with independent-particle optics (10 atoms, 50 k-points, 1,350-point k-mesh for the optics, 109 bands): 55 s on 16 vCPUs (AMD EPYC).", "r²SCAN single point with independent-particle optics (10 atoms, 4×4×4 k-mesh, 109 bands, k·p interpolation between the k-points): 76 s on 4 vCPUs (Intel Xeon).", "Together these used 3.5 vCPU-hours."]}}